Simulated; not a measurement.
{"formula": "Co3FeSe4", "space_group": "Cm", "property": "magnetic ground state among collinear orders", "method": {"name": "r²SCAN", "program": "dft", "known_error": "On metals of V to Ni other than oxides and halides in our tests, it told rightly whether a magnet has a net moment or is an antiferromagnet in 82 of 96, made strong magnets' net moments 14% too large on average, and gave moments to 13 of 22 that have no magnetic order. Its competing phases and elements may have used any of our builds. Put on one zero, their energies agreed within 0.13 meV per atom in nine of ten, but about one magnetic run in fifty ended in another state."}, "notes": ["The moments are spins alone, and a site's is that within a sphere whose radius is about 0.4 of its atom's shortest bond.", "A label such as Co2 counts that element's sites, in the structure's order.", "The polarisation is averaged over about 0.1 eV.", "In our tests r²SCAN made most magnetic metals' net moments too large, a few by over half. A weak moment can be several times too large, and even a large one may not be real."], "caution": "Some of these results are doubtful; see the notes after them.", "values": {"magnetic_order": "ferrimagnetic", "kind_of_order_is_decided_in_this_method": false, "net_moment_μB_per_formula_unit": 1.0, "magnetisation_T": 0.069, "site_moments_μB": {"Co2": -2.1, "Co1": 2.02, "Fe": 3.14, "Se1": 0.03}, "spin_polarisation_at_fermi_level_percent": 95, "whole_band_gap_of_the_insulating_spin_eV": 0.59, "list_of_orders": [{"order": "the ground state's order (spins opposed in none of the Co1–Fe pairs at 2.71 Å, all of the Co2–Fe pairs at 2.76 Å and all of the Co1–Co2 pairs at 3.79 Å)", "energy_meV_per_magnetic_atom": -223}, {"order": "spins opposed in half of the Co1–Fe pairs at 2.71 Å, all of the Co2–Fe pairs at 2.76 Å and none of the Co1–Co2 pairs at 3.79 Å", "energy_meV_per_magnetic_atom": -206}, {"order": "spins opposed in half of the Co1–Fe pairs at 2.71 Å, all of the Co2–Fe pairs at 2.76 Å and all of the Co1–Co2 pairs at 3.79 Å", "energy_meV_per_magnetic_atom": -196}, {"order": "Co opposed to Fe (spins opposed in all of the Co1–Fe pairs at 2.71 Å, all of the Co2–Fe pairs at 2.76 Å and none of the Co1–Co2 pairs at 3.79 Å)", "energy_meV_per_magnetic_atom": -195}, {"order": "parallel spins", "energy_meV_per_magnetic_atom": 0}]}, "structure": {"cell": {"a": 7.896, "b": 7.897, "c": 5.4, "beta": 91.39}, "sites": [["Co", "2a", 0, 0, 0], ["Co", "4b", 0.2312, 0.2527, 0.4992], ["Fe", "2a", 0.9783, 0, 0.5001], ["Se", "2a", 0.2404, 0, 0.747], ["Se", "2a", 0.7342, 0, 0.7578], ["Se", "4b", 0.4784, 0.2474, 0.2461]], "relaxed_in": "r²SCAN", "starting_structure": "a calculated one from the Alexandria database"}, "ground_state": {"method": "r²SCAN", "program": "dft", "energy_above_hull_meV_per_atom": 39}, "notes_on_the_results": {"notes": ["By their coarse meshes of k-points, the list's energies can be several meV off.", "The crystal's relaxation began in space group P-43m with 8 atoms in the primitive cell, and didn't keep that symmetry.", "The magnetic order is undecided, since the lowest states are too close to rank with confidence. One of them has opposed spins and no net moment, and the values are for another. Spins are parallel out to 2.71 Å, and opposed in all of the Co2–Fe pairs at 2.76 Å and in all at 2.82 Å.", "This is the lowest state found from 31 collinear starts. The list's distances and energies, per Co or Fe atom, are from rougher runs with fewer k-points, on one structure close to the final one. With the two compared states relaxed and with the full k-points, this state lies 201 meV per Co or Fe atom below parallel spins. The list leaves out further states, from −163 up.", "The starting structure's symmetry leaves electrons in a partly filled degenerate level, so strains that split it were tried too, and led to this state. Parallel spins weren't found with it split alike, so the difference between the two isn't a coupling of spins alone.", "It is a half-metal, with its gap in the minority spin. The polarisation's average reaches an edge of that gap, so the polarisation isn't a half-metal's 100% in the other spin, and the crystal may only be near one.", "The ground state's bands, in r²SCAN, touch or overlap only slightly, and that functional can close a real gap."]}}